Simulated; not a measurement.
{"formula": "Re2O5(SO4)2", "space_group": "Pbcm", "property": "effective masses", "method": {"name": "r²SCAN+rVV10 without spin–orbit coupling or phonons, as the bare bands' conductivity masses, averaged over each edge's carriers at 300 K", "program": "The DFT code and BoltzTraP2 26.3.1"}, "notes": ["The layers lie in the bc plane.", "A carrier's mass is the harmonic mean over directions.", "The distance to the next band is the least at one k-point, among the states within 0.1 eV of the edge.", "A density-of-states mass gives the effective density of states at 300 K, and can lie under the conductivity mass where a band isn't parabolic.", "Spin–orbit coupling on its heavy atoms can change the masses markedly.", "Values are capped at 50 mₑ. A heavier mass is only rough, and the interpolation's noise can make it far too light.", "The remaining notes are on the crystal's structure and ground state.", "The gap in r²SCAN+rVV10 is typically 20 to 30% too narrow, by our tests.", "With spin–orbit coupling a gap in r²SCAN+rVV10 is usually too narrow, so it needn't be nearer the real one than the gap without."], "caution": "Some of these results are doubtful; see the notes after them.", "values": {"electron_mass_mₑ": 5.5, "electron_masses_by_direction_mₑ": {"along c": 2.0, "along a": 50, "along b": "over 50"}, "electron_mass_within_layers_mₑ": 3.8, "electron_density_of_states_mass_mₑ": 11, "effective_density_of_conduction_states_at_300_K_per_cm3": 8.7e+20, "conduction_bottom_at": "Γ", "distance_to_the_next_conduction_band_eV": 0.0, "hole_mass_mₑ": 19, "hole_masses_by_direction_mₑ": {"along c": 7.9, "along b": "over 50", "along a": "over 50"}, "hole_mass_within_layers_mₑ": 14, "hole_density_of_states_mass_mₑ": 17, "effective_density_of_valence_states_at_300_K_per_cm3": 1.8e+21, "valence_top_at": "Γ", "distance_to_the_next_valence_band_eV": 0.0}, "structure": {"cell": {"a": 7.062, "b": 7.145, "c": 16.888}, "sites": [["Re", "8e", 0.233, 0.1577, 0.1021], ["S", "4c", 0.643, 0.25, 0], ["S", "4d", 0.2627, 0.872, 0.25], ["O", "4c", 0.1916, 0.25, 0], ["O", "4d", 0.0608, 0.8775, 0.25], ["O", "4d", 0.3647, 0.7016, 0.25], ["O", "8e", 0.0049, 0.1151, 0.1239], ["O", "8e", 0.2322, 0.6094, 0.5361], ["O", "8e", 0.2755, 0.1421, 0.6503], ["O", "8e", 0.3397, 0.5075, 0.6792], ["O", "8e", 0.4763, 0.6569, 0.0605]], "relaxed_in": "r²SCAN+rVV10", "starting_structure": "a measured one from the Crystallography Open Database"}, "ground_state": {"method": "r²SCAN+rVV10", "program": "dft", "energy_above_hull_meV_per_atom": 0, "magnetic_order": "none"}, "notes_on_the_results": {"notes": ["Electrons, whose edge lies at Γ: 1.97 mₑ along c, 49.5 along a and 53 along b, with a harmonic mean of 5.48. Within the layers the mass runs from 1.97 mₑ along c to 53 along b, with a harmonic mean of 3.79, or 3.78 with the heavier counted as 50. Their density-of-states mass, with all bands and valleys, is 10.7 mₑ. At the edge's own wavevector, the next band lies 0.05 eV higher. Among the states within 0.1 eV of the edge, that vertical distance falls to zero.", "Holes, whose edge lies at Γ: 7.90 mₑ along c, 59 along b and 90 along a, with a harmonic mean of 19.4. Within the layers the mass runs from 7.90 mₑ along c to 59 along b, with a harmonic mean of 13.9, or 13.6 with the heavier counted as 50. Their density-of-states mass, with all bands and valleys, is 17.1 mₑ. At the edge's own wavevector, the next band lies 0.06 eV lower. Among the states within 0.1 eV of the edge, that vertical distance falls to zero.", "The interpolation failed our checks on a uniform k-mesh of 60 points, so these masses are from one of 168, with any finer points near the band edges.", "The remaining notes are on the crystal's structure and ground state.", "The ground state's band edges weren't searched for again with spin–orbit coupling, so its gap with that may be too wide."], "on_the_method": {"known_error": "We have no test on bands as narrow as its electrons' and holes', whose masses depend strongly on the functional, and whose real carriers often hop as small polarons."}}, "run_times": {"this_property": ["r²SCAN+rVV10 single point with band energies, 16 runs (68 atoms, 12 k-points): from 12 s (bands at 2 k-points) to 6.5 min (bands at 320 k-points) on 16 vCPUs, summing to 36 min.", "BoltzTraP2, band interpolation and Boltzmann transport (68 atoms, 21 bands, 369 irreducible k-points): 6 s on 4 vCPUs (AMD EPYC).", "BoltzTraP2, band interpolation and Boltzmann transport (68 atoms, 21 bands, 1,694 irreducible k-points): 43 s on 32 vCPUs (AMD EPYC).", "Together these used 10 vCPU-hours."]}}